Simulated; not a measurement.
{"material": "Ti₃Au on InAlAs₂(110)", "family": "metallic compounds on III–V and II–VI semiconductors", "design": {"semiconductor": "InAlAs2", "face": "(110)", "contact": "Ti3Au"}, "name": "Ti₃Au on InAlAs₂(110)", "semiconductor": "InAlAs2", "semiconductor_face": "(110)", "contact": "Ti3Au", "contact_structure": "relaxed from COD 1510314", "contact_space_group": "Pm-3n", "spin": "none, so any magnetic order is left out", "terminating_element": null, "segregated_element": null, "method": "Periodic cells of alternating semiconductor and contact, each with two interfaces and its own orientation of the contact, which takes the strain. The learned potential PET-MAD chose each cell's endings and arrangement. Our DFT code then relaxed all but the semiconductor's middle in r²SCAN (PAW, 480 eV). A barrier joins r²SCAN's Fermi level to the bulk's HSE06 band edges through the electrostatic potential in that middle, with spin–orbit coupling in the valence edge. It and the interface energy are means of the cell's two interfaces. The interface energy is against the bulk semiconductor and the strained contact, whose strain energy is the learned potential's, at the chemical potentials given, which are in the middle of any range that is left free, and against the pure element for any added atoms. That with no reservoir has each cell at the potentials that favour it least, of those that the two crystals allow with the difference between the two mixed elements held as given. A relaxation has settled once its forces are under 0.12 eV/Å and the next step promises under 0.03 eV, or once they are under 0.35 eV/Å and two steps have gained under 0.03 eV.", "check_against_measurements": {"summary": "This method failed its comparison with measurements on such contacts. Against 47 published barriers of cleanly laid contacts on III–V crystals, nearly all pure metals and two on an antimony-covered face, it was 0.30 eV off (root mean square), and 0.19 eV too low on average. The difference between two contacts on one crystal was 0.22 eV off, which is worse than the 0.17 eV of predicting none, though the difference between two semiconductors under one metal did beat that. These compounds, the ordered alloys and interface energies are unchecked. So these values are this method's, and aren't known to be a real contact's.", "properties": {}}, "notes": ["arsenic's chemical potential is against its layers as r²SCAN relaxed them, which lie much further apart than in grey arsenic", "every interface is clean and at 0 K; the search lets the outer 3 to 4 Å of each crystal mix, which for a reactive metal can take up most or all of the contact, as that may be only 11 Å thick", "the search is short and can miss the lowest arrangement, and the barriers have no image lowering or band bending", "the k-mesh is shifted to leave out the zone's centre, so states at a band's very edge aren't sampled; a negative barrier means that the Fermi level lies in the band, and its size is rough", "VASP supplied the band edges' small steps from the k-mesh to the true extrema, and the spin–orbit shift", "the two mixed elements' chemical potentials differ as the energies of formation of InAs and AlAs do, or as nearly as the contact allows", "InAlAs₂ is an ordered crystal, which stands for the alloy with equal parts"], "caution": "Some of these results are doubtful; see the notes after them.", "electron_barrier_eV": 0.39, "hole_barrier_eV": 0.97, "hse06_band_gap_eV": 1.36, "interface_energy_J_per_m2": 0.35, "interface_energy_with_no_reservoir_J_per_m2": 0.69, "values_are": "means over the cells", "cells_without_a_result": 0, "barrier_standard_error_eV": 0.14, "barrier_standard_error_is": "from the 0.14 eV by which such a contact's cells usually scatter", "chemical_potentials_against_the_elements_eV": {"In": -0.37, "Al": -0.85, "As": -0.37, "Ti": -0.27, "Au": -0.8}, "cells": [{"contact_face": "(110)", "contact_strains_percent": [0.5, 0.1], "area_angstrom2": 73.6, "formula": "Al18As40Au12In18Ti42", "electron_barrier_eV": 0.39, "hole_barrier_eV": 0.97, "interface_energy_J_per_m2": 0.35, "depth_of_the_deepest_atom_whose_bonding_differs_from_the_bulks_angstrom": 3.7, "k_mesh": [4, 4, 1], "largest_force_eV_per_angstrom": 0.088, "relaxation_settled": true, "thickest_mixed_layer_angstrom": 1.5, "contact_atoms": 54, "contact_atoms_over_3.6_angstrom_from_the_semiconductors": 28, "structure_from_the_learned_potential": {"lattice_angstrom": [[4.156, 5.901, 0.0], [-8.311, 5.901, 0.0], [-1.974, 3.56, 37.457]], "species": ["Au", "Au", "Au", "Au", "Ti", "Ti", "Ti", "Ti", "Ti", "Ti", "Ti", "Ti", "In", "Ti", "In", "As", "Ti", "As", "As", "As", "As", "As", "Al", "As", "Al", "Al", "As", "In", "As", "As", "In", "In", "Al", "Al", "Al", "As", "As", "As", "As", "As", "As", "In", "In", "In", "Al", "As", "Al", "As", "Al", "As", "As", "As", "As", "In", "In", "In", "Al", "As", "Al", "As", "Al", "As", "As", "As", "As", "In", "In", "In", "Al", "As", "Al", "As", "Al", "As", "As", "As", "As", "In", "In", "In", "Al", "Al", "Al", "As", "As", "As", "In", "Ti", "As", "As", "Ti", "Ti", "Ti", "As", "Ti", "Ti", "Ti", "Ti", "Au", "Au", "Au", "Au", "Ti", "Ti", "Ti", "Ti", "Ti", "Ti", "Ti", "Ti", "Ti", "Ti", "Ti", "Ti", "Au", "Au", "Au", "Au", "Ti", "Ti", "Ti", "Ti", "Ti", "Ti", "Ti", "Ti", "Ti", "Ti", "Ti", "Ti"], "cartesian_positions_angstrom": [[-2.123, 3.12, -16.911], [-2.121, 7.571, -16.859], [-6.315, 6.061, -16.859], [2.072, 4.58, -16.798], [-0.623, 0.874, -16.169], [0.446, 6.802, -15.923], [-4.72, 3.842, -15.867], [-3.65, 9.862, -15.814], [-4.32, 6.757, -15.357], [0.088, 3.752, -15.288], [-2.106, 5.318, -15.214], [-5.939, 8.406, -14.57], [-2.569, 2.63, -14.012], [2.475, 5.646, -13.972], [-1.971, 8.172, -13.946], [0.101, 1.666, -13.911], [-6.588, 5.591, -13.845], [-0.114, 5.514, -13.629], [-4.04, 5.009, -13.516], [-4.244, 9.818, -13.11], [-6.134, 7.186, -11.681], [2.045, 7.303, -11.504], [-4.16, 11.791, -11.365], [-2.061, 7.408, -11.379], [-4.051, 5.974, -11.235], [-0.05, 6.067, -11.239], [0.031, 4.517, -9.355], [-6.234, 8.771, -9.484], [-4.213, 10.456, -9.309], [-4.111, 4.541, -9.276], [-2.045, 2.946, -9.346], [-2.096, 8.952, -9.31], [0.001, 5.888, -7.262], [-4.167, 11.804, -7.244], [-4.138, 5.923, -7.233], [-6.237, 7.245, -7.323], [-2.064, 7.264, -7.291], [2.075, 7.24, -7.281], [-4.156, 4.554, -5.194], [-4.156, 10.455, -5.194], [0.0, 4.554, -5.194], [-2.078, 8.852, -5.194], [2.078, 2.951, -5.194], [-2.078, 2.951, -5.194], [-4.156, 5.901, -3.117], [-2.078, 7.249, -3.117], [4.156, 5.901, -3.117], [-6.233, 7.249, -3.117], [0.0, 5.901, -3.117], [2.078, 7.249, -3.117], [-4.156, 4.554, -1.039], [-4.156, 10.455, -1.039], [0.0, 4.554, -1.039], [-2.078, 8.852, -1.039], [2.078, 2.951, -1.039], [-2.078, 2.951, -1.039], [-4.156, 5.901, 1.039], [-2.078, 7.249, 1.039], [4.156, 5.901, 1.039], [-6.233, 7.249, 1.039], [0.0, 5.901, 1.039], [2.078, 7.249, 1.039], [-4.156, 4.554, 3.117], [-4.156, 10.455, 3.117], [0.0, 4.554, 3.117], [-2.078, 8.852, 3.117], [-6.233, 8.852, 3.117], [-2.078, 2.951, 3.117], [-4.156, 5.901, 5.194], [-2.078, 7.249, 5.194], [4.156, 5.901, 5.194], [-6.233, 7.249, 5.194], [0.0, 5.901, 5.194], [2.078, 7.249, 5.194], [-4.396, 4.297, 7.063], [-4.029, 10.42, 7.179], [-0.004, 4.518, 7.222], [-6.194, 8.932, 7.227], [-2.138, 2.955, 7.322], [-2.329, 8.386, 7.675], [-4.167, 6.021, 8.69], [-3.899, 11.911, 9.07], [0.187, 5.751, 9.331], [2.281, 7.246, 9.577], [-6.045, 7.53, 9.627], [-2.224, 5.382, 10.066], [-0.667, 8.264, 10.405], [-3.473, 7.687, 10.59], [-4.003, 10.338, 10.998], [0.462, 3.968, 11.024], [-2.088, 3.14, 11.515], [0.018, 1.47, 11.532], [-6.111, 5.96, 11.661], [-4.167, 4.501, 12.182], [1.69, 5.961, 12.164], [-5.748, 8.864, 12.204], [-1.39, 6.002, 12.388], [-2.491, 8.932, 12.615], [-4.033, 6.838, 13.403], [-4.111, 11.164, 13.494], [0.09, 8.032, 13.465], [0.005, 3.719, 13.529], [-1.508, 1.551, 14.222], [-6.677, 7.393, 14.246], [-2.569, 4.514, 14.299], [-5.646, 4.454, 14.396], [0.108, 5.965, 15.155], [-4.149, 8.879, 15.195], [2.133, 4.459, 15.109], [-2.01, 7.42, 15.253], [-3.57, 3.004, 16.101], [-7.734, 5.964, 16.112], [-0.464, 2.982, 16.105], [-4.612, 5.969, 16.117], [-2.011, 5.208, 16.975], [-6.18, 8.174, 16.992], [2.146, 6.673, 16.976], [-2.033, 9.641, 17.016], [-0.442, 7.415, 17.938], [-4.602, 10.425, 17.928], [0.576, 4.477, 17.899], [-3.58, 7.41, 17.928], [-2.029, 2.956, 18.736], [-6.176, 5.972, 18.863], [0.065, 1.563, 18.883], [-4.131, 4.423, 18.771], [-1.473, 5.876, 19.63], [-5.656, 8.907, 19.664], [1.609, 6.025, 19.716], [-2.526, 8.894, 19.68]]}, "structure_relaxed_in_r2scan": {"lattice_angstrom": [[4.156, 5.901, 0.0], [-8.311, 5.901, 0.0], [-2.121, 3.435, 37.462]], "species": ["Au", "Au", "Au", "Au", "Ti", "Ti", "Ti", "Ti", "Ti", "Ti", "Ti", "Ti", "In", "Ti", "In", "As", "Ti", "As", "As", "As", "As", "As", "Al", "As", "Al", "Al", "As", "In", "As", "As", "In", "In", "Al", "Al", "Al", "As", "As", "As", "As", "As", "As", "In", "In", "In", "Al", "As", "Al", "As", "Al", "As", "As", "As", "As", "In", "In", "In", "Al", "As", "Al", "As", "Al", "As", "As", "As", "As", "In", "In", "In", "Al", "As", "Al", "As", "Al", "As", "As", "As", "As", "In", "In", "In", "Al", "Al", "Al", "As", "As", "As", "In", "Ti", "As", "As", "Ti", "Ti", "Ti", "As", "Ti", "Ti", "Ti", "Ti", "Au", "Au", "Au", "Au", "Ti", "Ti", "Ti", "Ti", "Ti", "Ti", "Ti", "Ti", "Ti", "Ti", "Ti", "Ti", "Au", "Au", "Au", "Au", "Ti", "Ti", "Ti", "Ti", "Ti", "Ti", "Ti", "Ti", "Ti", "Ti", "Ti", "Ti"], "cartesian_positions_angstrom": [[-2.127, 3.293, -16.979], [-2.081, 7.756, -16.942], [-6.229, 6.257, -16.895], [2.071, 4.779, -16.922], [-0.59, 1.028, -16.183], [0.45, 6.979, -15.903], [-4.673, 4.032, -15.887], [-3.594, 10.063, -15.966], [-4.208, 7.086, -15.319], [0.059, 3.92, -15.356], [-2.095, 5.489, -15.295], [-6.127, 8.529, -15.137], [-2.552, 2.77, -13.997], [2.53, 5.715, -14.012], [-1.712, 8.305, -13.934], [0.132, 1.798, -13.908], [-6.653, 5.726, -13.885], [-0.069, 5.614, -13.632], [-4.046, 5.239, -13.576], [-4.307, 9.629, -13.455], [-6.199, 7.072, -11.526], [2.053, 7.336, -11.503], [-4.201, 11.764, -11.415], [-2.069, 7.479, -11.38], [-4.045, 6.002, -11.228], [-0.057, 6.123, -11.23], [0.031, 4.54, -9.356], [-6.27, 8.75, -9.464], [-4.258, 10.436, -9.336], [-4.08, 4.549, -9.268], [-2.027, 2.946, -9.333], [-2.092, 8.998, -9.301], [-0.002, 5.898, -7.274], [-4.179, 11.787, -7.272], [-4.134, 5.933, -7.243], [-6.251, 7.238, -7.301], [-2.061, 7.287, -7.29], [2.077, 7.244, -7.268], [-4.156, 4.554, -5.194], [-4.156, 10.455, -5.194], [0.0, 4.554, -5.194], [-2.078, 8.852, -5.194], [2.078, 2.951, -5.194], [-2.078, 2.951, -5.194], [-4.156, 5.901, -3.117], [-2.078, 7.249, -3.117], [4.156, 5.901, -3.117], [-6.233, 7.249, -3.117], [0.0, 5.901, -3.117], [2.078, 7.249, -3.117], [-4.156, 4.554, -1.039], [-4.156, 10.455, -1.039], [0.0, 4.554, -1.039], [-2.078, 8.852, -1.039], [2.078, 2.951, -1.039], [-2.078, 2.951, -1.039], [-4.156, 5.901, 1.039], [-2.078, 7.249, 1.039], [4.156, 5.901, 1.039], [-6.233, 7.249, 1.039], [0.0, 5.901, 1.039], [2.078, 7.249, 1.039], [-4.156, 4.554, 3.117], [-4.156, 10.455, 3.117], [0.0, 4.554, 3.117], [-2.078, 8.852, 3.117], [-6.233, 8.852, 3.117], [-2.078, 2.951, 3.117], [-4.156, 5.901, 5.194], [-2.078, 7.249, 5.194], [4.156, 5.901, 5.194], [-6.233, 7.249, 5.194], [0.0, 5.901, 5.194], [2.078, 7.249, 5.194], [-4.424, 4.27, 7.028], [-4.056, 10.434, 7.19], [-0.022, 4.516, 7.202], [-6.21, 8.929, 7.236], [-2.162, 2.956, 7.326], [-2.383, 8.361, 7.709], [-4.13, 6.049, 8.586], [-3.984, 11.896, 9.115], [0.146, 5.751, 9.304], [2.181, 7.277, 9.582], [-6.108, 7.454, 9.551], [-2.242, 5.396, 10.034], [-0.765, 8.243, 10.41], [-3.579, 7.615, 10.581], [-4.09, 10.287, 10.945], [0.448, 3.983, 10.976], [-2.224, 3.184, 11.531], [-0.084, 1.541, 11.555], [-6.225, 5.952, 11.615], [-4.262, 4.558, 12.113], [1.583, 5.937, 12.27], [-5.841, 8.922, 12.251], [-1.556, 6.105, 12.407], [-2.596, 8.963, 12.592], [-4.191, 6.886, 13.385], [-4.219, 11.199, 13.42], [-0.01, 8.091, 13.435], [-0.153, 3.798, 13.453], [-1.621, 1.57, 14.197], [-6.819, 7.462, 14.204], [-2.679, 4.56, 14.284], [-5.765, 4.526, 14.374], [-0.028, 5.998, 15.153], [-4.24, 8.947, 15.158], [2.01, 4.511, 15.102], [-2.139, 7.465, 15.199], [-3.685, 3.058, 16.072], [-7.859, 6.004, 16.063], [-0.59, 3.027, 16.047], [-4.742, 6.012, 16.088], [-2.141, 5.255, 16.943], [-6.307, 8.223, 16.942], [2.022, 6.734, 16.933], [-2.144, 9.688, 16.984], [-0.575, 7.467, 17.854], [-4.734, 10.44, 17.837], [0.464, 4.526, 17.839], [-3.714, 7.476, 17.862], [-2.12, 3.032, 18.725], [-6.311, 6.016, 18.782], [-0.045, 1.595, 18.764], [-4.253, 4.51, 18.736], [-1.598, 5.95, 19.575], [-5.782, 8.984, 19.632], [1.5, 6.04, 19.636], [-2.657, 8.927, 19.642]]}}], "notes_on_the_results": {"notes": ["in cell 1 the two interfaces together are rich in the semiconductor's anions, as the search could choose among a face's endings and add atoms; a real contact with fewer to draw on could have another barrier", "in its cell the two crystals have mixed, so the interface isn't abrupt: the barrier there is that of the mixed layer found, and not of the contact's own crystal and face, and the interface energy includes the heat of that reaction, as far as this thin cell and short search let it go", "the search could add or remove atoms at the chemical potentials given, as if from a reservoir, and the interface energy includes what that gained; had the two crystals been their only source, with pure elements left over or the alloy's proportions shifted, the same cells would give 0.69 J/m², or less if those elements reacted in turn"]}, "run_times": ["structure search with the learned potential PET-MAD (130 atoms): 775 s on 16 vCPUs (AMD EPYC).", "r²SCAN relaxation in our DFT code (130 atoms): 418 s on 16 vCPUs (AMD EPYC).", "r²SCAN single point in our DFT code (130 atoms): 1,776 s on 16 vCPUs (Intel Xeon)."]}